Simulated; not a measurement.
{"material": "amorphous Ge₀.₇Hf₀.₃O₂ on monolayer MoTe₂", "family": "amorphous insulators on monolayer channels", "design": {"channel": "MoTe2", "host": "Ge", "guest": "Hf", "share": 0.3, "nitrogen": 0}, "what": "one periodic stack of amorphous Ge₀.₇Hf₀.₃O₂ and monolayer MoTe₂, with two interfaces", "formula": "Hf15Mo12Ge35H8O104Te24", "method": "A stack is periodic, with one perfect trigonal prismatic sheet of 12 formula units between the two faces of a film of the insulator. The film was melted and quenched alone by the learned potential PET-MAD, with every mass set to 25 u, and four hydrogens on each face, which extra anions balance (two H₂O in an oxide). Restraints kept it within 21 Å, the anions apart, and each hydrogen on an anion near its face. That potential, with D3's dispersion, laid the sheet on the film and set the stack's height. Then r²SCAN+rVV10 relaxed its atoms for up to about eight steps at Γ, and r²SCAN at one other k-point lined up the sheet and the film's middle by the potentials at their atoms. The insulator's edges are medians over 6 cells of the glass alone, which PET-MAD quenched and r²SCAN relaxed. They are from PBE0 with 1/ε∞ of exact exchange, in one snapshot of PET-MAD's zero-point and 300 K vibrations. The sheet is cut from the 2H crystal, as r²SCAN+rVV10 relaxes that. Its edges are the free sheet's in HSE06, each moved as spin–orbit coupling moves r²SCAN's. The code is our DFT code, but for the crystal, the spin–orbit shifts and the glass's ε∞, which are VASP's.", "check_against_measurements": {"summary": "This method failed its check, against 20 barriers for holes by photoemission on MoS₂ and WS₂ of one or more layers. A change of insulator was 1.31 eV off (root mean square), where 0.5 was allowed and predicting no change gives 1.28. The values were 1.0 eV off, and the worst, one each of TiO₂ and ZnO, 2.5 eV. Three changes of channel on silica were 0.95 eV off, against 0.57. Six conduction edges by internal photoemission were from 0.4 eV too low to 1.4 eV too high. These figures are from before hydrogen was tethered to the anions in the melt. The channel's gap, which the barrier for electrons subtracts, is unchecked, as are the density, the permittivity and the bonds.", "properties": {}}, "caveats": ["The barriers rest on the dipoles of the film's faces, which the potential and the assumed amount of hydrogen set, and the standard errors leave that out. The potential feels no long-range field, and nothing keeps a film unpolarised. So a stack's barriers are for the film's middle, between faces whose own can differ by 2 eV. An insulator that is grown on a sheet may meet it quite differently, and its screening of the sheet's gap isn't included.", "A stack has a gap if r²SCAN gives it over 0.3 eV at its one k-point. The others are averaged in, and the mean is unsound if they are the majority.", "By our own rule, a cell is partly crystallised if its cations' strongest Bragg peak is over half a perfect crystal's. Glassy ones have 0.15 to 0.4 of it, and some lie between.", "The hybrid's gaps of these glasses can miss those of real films by about 2 eV either way. Silica's is 9.9 eV against a measured 8.9 (Afanas'ev and Stesmans, 2000).", "The quick quench leaves defects in some films, such as molecules of water, or silicon with under four anions."], "this_stack": {"electron_barrier_ev": 0.556, "hole_barrier_ev": 4.658, "r2scan_gap_at_one_k_point_ev": 1.115}, "mean_of_all_stacks": {"electron_barrier_ev": 0.356, "hole_barrier_ev": 4.856, "percent_with_a_gap": 93.75}, "partly_crystallised": false, "strongest_bragg_peak_of_the_cations": 0.212, "closest_pair_across_without_hydrogen": {"atoms": "Te–O", "angstrom": 3.16}, "hydrogens_on_no_anion": 0, "oxygens_with_two_or_more_hydrogens": 0, "quench_ps": 15.0, "structure_from_learned_potential": {"lattice_angstrom": [[12.271, 0.0, 0.0], [-6.135, 10.627, 0.0], [0.0, 0.0, 25.216]], "sites_fractional": [["Mo", 0.1475, 0.6502, 0.0567], ["Te", 0.8128, 0.3159, 0.9856], ["Te", 0.8141, 0.3157, 0.1284], ["Mo", 0.3139, 0.9849, 0.0562], ["Te", 0.9803, 0.6491, 0.9862], ["Te", 0.9815, 0.6489, 0.1292], ["Mo", 0.1472, 0.1493, 0.0572], ["Te", 0.8109, 0.8117, 0.9883], ["Te", 0.8144, 0.8163, 0.1294], ["Mo", 0.3129, 0.4818, 0.0578], ["Te", 0.9798, 0.1473, 0.9855], ["Te", 0.9805, 0.1498, 0.1281], ["Mo", 0.4815, 0.818, 0.0576], ["Te", 0.1474, 0.4823, 0.9857], ["Te", 0.144, 0.4801, 0.127], ["Mo", 0.4805, 0.3168, 0.0584], ["Te", 0.1455, 0.9821, 0.9852], ["Te", 0.1485, 0.9838, 0.1286], ["Mo", 0.6451, 0.6473, 0.0595], ["Te", 0.314, 0.316, 0.9861], ["Te", 0.3133, 0.316, 0.1294], ["Mo", 0.8133, 0.9826, 0.0577], ["Te", 0.4795, 0.6492, 0.9879], ["Te", 0.4779, 0.6495, 0.1297], ["Mo", 0.6474, 0.1495, 0.0572], ["Te", 0.3154, 0.8176, 0.9855], ["Te", 0.3147, 0.8198, 0.1268], ["Mo", 0.8138, 0.4827, 0.0578], ["Te", 0.481, 0.1519, 0.986], ["Te", 0.4807, 0.1491, 0.1284], ["Mo", 0.9815, 0.8157, 0.0581], ["Te", 0.6458, 0.4824, 0.9874], ["Te", 0.6479, 0.4821, 0.1301], ["Mo", 0.9789, 0.3145, 0.0563], ["Te", 0.6479, 0.9831, 0.9856], ["Te", 0.6479, 0.9837, 0.129], ["Ge", 0.0126, 0.7263, 0.5903], ["O", 0.3192, 0.2258, 0.4963], ["O", 0.9259, 0.2075, 0.4255], ["Hf", 0.0878, 0.7979, 0.4527], ["Ge", 0.0085, 0.5299, 0.3746], ["O", 0.2411, 0.7766, 0.4196], ["Ge", 0.4205, 0.1665, 0.3421], ["O", 0.7978, 0.2251, 0.7525], ["Ge", 0.8348, 0.8005, 0.3918], ["O", 0.2036, 0.45, 0.6813], ["O", 0.8678, 0.9594, 0.3816], ["O", 0.6473, 0.3511, 0.5613], ["O", 0.5934, 0.3933, 0.6598], ["Hf", 0.4713, 0.034, 0.6897], ["O", 0.8675, 0.75, 0.3315], ["O", 0.6168, 0.0037, 0.6622], ["Ge", 0.7386, 0.4395, 0.822], ["O", 0.0522, 0.5292, 0.7102], ["O", 0.7383, 0.2239, 0.5959], ["O", 0.277, 0.123, 0.3106], ["Ge", 0.6019, 0.89, 0.6129], ["O", 0.2978, 0.9679, 0.8504], ["O", 0.5454, 0.2437, 0.2982], ["O", 0.8599, 0.9104, 0.5157], ["O", 0.4579, 0.8735, 0.8111], ["O", 0.4703, 0.9235, 0.4519], ["Hf", 0.7859, 0.181, 0.6768], ["O", 0.4071, 0.0273, 0.3675], ["Ge", 0.4994, 0.9976, 0.5186], ["O", 0.4577, 0.7606, 0.6238], ["O", 0.2039, 0.0462, 0.5791], ["O", 0.0362, 0.0632, 0.2987], ["O", 0.1305, 0.8628, 0.3629], ["O", 0.1352, 0.5055, 0.3734], ["O", 0.5974, 0.3688, 0.7875], ["Ge", 0.2311, 0.9991, 0.6414], ["Ge", 0.2848, 0.3696, 0.6618], ["O", 0.7017, 0.9586, 0.4459], ["O", 0.56, 0.9122, 0.3542], ["O", 0.0783, 0.7336, 0.5258], ["O", 0.6375, 0.1278, 0.4863], ["O", 0.2434, 0.3894, 0.4496], ["Ge", 0.6115, 0.8591, 0.3014], ["O", 0.6124, 0.7245, 0.326], ["O", 0.1472, 0.8152, 0.6299], ["O", 0.895, 0.9037, 0.8733], ["Hf", 0.3101, 0.7808, 0.6167], ["O", 0.6443, 0.6286, 0.6793], ["O", 0.8977, 0.6441, 0.6858], ["Ge", 0.905, 0.5163, 0.7138], ["Ge", 0.2932, 0.08, 0.5211], ["Ge", 0.6414, 0.4098, 0.2973], ["O", 0.645, 0.5741, 0.5713], ["Ge", 0.2836, 0.8734, 0.3632], ["O", 0.5626, 0.0891, 0.873], ["O", 0.3124, 0.1921, 0.7965], ["O", 0.8429, 0.5729, 0.5118], ["Ge", 0.2528, 0.4818, 0.5107], ["Ge", 0.6779, 0.3255, 0.627], ["O", 0.8397, 0.3543, 0.4881], ["Ge", 0.5679, 0.5121, 0.6312], ["O", 0.3471, 0.5863, 0.3046], ["O", 0.4329, 0.2618, 0.3961], ["O", 0.4725, 0.0928, 0.7662], ["Ge", 0.8894, 0.0395, 0.3189], ["Ge", 0.0124, 0.7617, 0.3159], ["O", 0.3723, 0.3586, 0.7143], ["O", 0.9302, 0.9992, 0.7723], ["Ge", 0.8657, 0.2675, 0.8152], ["Hf", 0.8781, 0.0474, 0.4687], ["O", 0.064, 0.1576, 0.5026], ["O", 0.8616, 0.1374, 0.8489], ["Hf", 0.7446, 0.8896, 0.7403], ["O", 0.1408, 0.1327, 0.4053], ["O", 0.3979, 0.6178, 0.5101], ["O", 0.1171, 0.9923, 0.6853], ["O", 0.2963, 0.6298, 0.7723], ["Hf", 0.1688, 0.453, 0.7625], ["O", 0.8756, 0.3864, 0.3591], ["O", 0.2609, 0.4011, 0.8122], ["O", 0.9681, 0.5651, 0.5965], ["Ge", 0.7694, 0.2195, 0.5268], ["Ge", 0.8474, 0.237, 0.3765], ["Ge", 0.6118, 0.0092, 0.4136], ["Ge", 0.7995, 0.703, 0.7013], ["O", 0.0558, 0.8214, 0.2519], ["O", 0.5588, 0.7971, 0.7319], ["O", 0.5871, 0.6519, 0.8772], ["O", 0.9423, 0.8135, 0.4374], ["O", 0.4147, 0.6735, 0.4068], ["Ge", 0.197, 0.2272, 0.4626], ["O", 0.7773, 0.4505, 0.2617], ["Ge", 0.8618, 0.893, 0.5832], ["O", 0.4694, 0.501, 0.3861], ["O", 0.0053, 0.3859, 0.5597], ["Ge", 0.415, 0.7753, 0.7536], ["O", 0.9616, 0.0442, 0.61], ["Hf", 0.2768, 0.4792, 0.368], ["O", 0.6045, 0.9695, 0.5556], ["O", 0.8886, 0.18, 0.3193], ["O", 0.9046, 0.7775, 0.5963], ["Ge", 0.5511, 0.6696, 0.3895], ["O", 0.2016, 0.6056, 0.6019], ["Ge", 0.1706, 0.1641, 0.3371], ["Ge", 0.4461, 0.0074, 0.8257], ["O", 0.6893, 0.7103, 0.4241], ["O", 0.1111, 0.2308, 0.7447], ["O", 0.965, 0.2664, 0.6468], ["O", 0.8597, 0.8615, 0.6878], ["O", 0.7656, 0.5711, 0.8598], ["O", 0.8584, 0.141, 0.533], ["O", 0.1714, 0.563, 0.4885], ["O", 0.3666, 0.9729, 0.6239], ["O", 0.7646, 0.9457, 0.2758], ["O", 0.77, 0.3212, 0.8496], ["O", 0.0987, 0.1475, 0.854], ["O", 0.411, 0.4649, 0.6192], ["O", 0.0182, 0.3905, 0.8083], ["O", 0.8326, 0.3936, 0.6651], ["O", 0.6824, 0.1558, 0.3819], ["O", 0.7649, 0.7245, 0.7688], ["O", 0.5807, 0.4478, 0.4738], ["Ge", 0.5489, 0.418, 0.4082], ["Hf", 0.9781, 0.5163, 0.5141], ["O", 0.7109, 0.8411, 0.6095], ["O", 0.16, 0.2251, 0.6393], ["O", 0.2298, 0.6478, 0.2238], ["O", 0.2897, 0.7997, 0.3066], ["O", 0.5552, 0.4695, 0.2659], ["Hf", 0.0187, 0.0777, 0.6924], ["Hf", 0.0345, 0.2266, 0.5763], ["Ge", 0.3428, 0.7087, 0.2739], ["O", 0.3632, 0.1229, 0.6836], ["O", 0.8293, 0.0492, 0.6972], ["O", 0.2114, 0.9706, 0.4719], ["O", 0.2174, 0.3206, 0.3304], ["O", 0.2092, 0.3704, 0.5586], ["O", 0.3578, 0.836, 0.5368], ["O", 0.999, 0.5975, 0.4337], ["O", 0.8656, 0.5164, 0.7782], ["Ge", 0.9384, 0.0454, 0.8388], ["O", 0.6745, 0.4642, 0.364], ["Hf", 0.3454, 0.7288, 0.4725], ["O", 0.4397, 0.0973, 0.5325], ["O", 0.3601, 0.8392, 0.7039], ["O", 0.012, 0.6201, 0.3191], ["Hf", 0.7562, 0.7313, 0.8479], ["Hf", 0.0548, 0.465, 0.6338], ["Hf", 0.4475, 0.2613, 0.7419], ["O", 0.7036, 0.8744, 0.8205], ["Ge", 0.6872, 0.4915, 0.527], ["Ge", 0.2011, 0.2408, 0.8026], ["O", 0.6192, 0.2078, 0.6781], ["O", 0.4978, 0.8135, 0.2513], ["H", 0.0667, 0.9052, 0.2507], ["H", 0.5739, 0.5503, 0.2803], ["H", 0.1702, 0.6759, 0.2305], ["H", 0.835, 0.4378, 0.2836], ["H", 0.6294, 0.1727, 0.862], ["H", 0.5129, 0.6531, 0.8663], ["H", 0.279, 0.0319, 0.838], ["H", 0.626, 0.8729, 0.8294]]}, "structure_after_r2scan": {"lattice_angstrom": [[12.271, 0.0, 0.0], [-6.135, 10.627, 0.0], [0.0, 0.0, 25.216]], "sites_fractional": [["Mo", 0.0856, 0.591, 0.0505], ["Te", 0.7537, 0.2604, 0.9809], ["Te", 0.7531, 0.2605, 0.1215], ["Mo", 0.2532, 0.9324, 0.05], ["Te", 0.9217, 0.5925, 0.9787], ["Te", 0.9218, 0.5947, 0.1223], ["Mo", 0.0856, 0.092, 0.0506], ["Te", 0.7523, 0.7563, 0.9809], ["Te", 0.754, 0.7598, 0.1203], ["Mo", 0.2517, 0.4286, 0.0517], ["Te", 0.9215, 0.0957, 0.9796], ["Te", 0.9195, 0.093, 0.122], ["Mo", 0.4246, 0.7616, 0.0504], ["Te", 0.0871, 0.4265, 0.9785], ["Te", 0.0857, 0.4272, 0.1233], ["Mo", 0.4231, 0.2621, 0.0519], ["Te", 0.0881, 0.9292, 0.9776], ["Te", 0.0865, 0.9279, 0.1219], ["Mo", 0.5832, 0.5888, 0.0507], ["Te", 0.255, 0.2619, 0.9808], ["Te", 0.2529, 0.2603, 0.1222], ["Mo", 0.7532, 0.9285, 0.0496], ["Te", 0.4175, 0.5915, 0.9796], ["Te", 0.4205, 0.5941, 0.1227], ["Mo", 0.5849, 0.0911, 0.0506], ["Te", 0.2548, 0.7621, 0.9799], ["Te", 0.255, 0.765, 0.1187], ["Mo", 0.7537, 0.4298, 0.051], ["Te", 0.4206, 0.0967, 0.9796], ["Te", 0.4207, 0.094, 0.1227], ["Mo", 0.9245, 0.7609, 0.0498], ["Te", 0.586, 0.4251, 0.9789], ["Te", 0.588, 0.4277, 0.1235], ["Mo", 0.9229, 0.2619, 0.0511], ["Te", 0.587, 0.9274, 0.9777], ["Te", 0.5889, 0.9276, 0.1221], ["Ge", 0.0268, 0.7416, 0.592], ["O", 0.3338, 0.2398, 0.4995], ["O", 0.9423, 0.2214, 0.4283], ["Hf", 0.106, 0.8126, 0.4535], ["Ge", 0.0237, 0.5408, 0.3776], ["O", 0.2588, 0.7898, 0.4205], ["Ge", 0.4382, 0.1777, 0.3447], ["O", 0.8075, 0.2376, 0.7537], ["Ge", 0.8533, 0.8142, 0.3922], ["O", 0.2168, 0.4644, 0.6824], ["O", 0.8821, 0.9719, 0.383], ["O", 0.6678, 0.3677, 0.5631], ["O", 0.6055, 0.4052, 0.6611], ["Hf", 0.4832, 0.0469, 0.6909], ["O", 0.8864, 0.7663, 0.3315], ["O", 0.6285, 0.016, 0.6633], ["Ge", 0.7475, 0.4546, 0.8232], ["O", 0.066, 0.5487, 0.7106], ["O", 0.7547, 0.2388, 0.5979], ["O", 0.2942, 0.137, 0.3147], ["Ge", 0.6146, 0.9015, 0.6151], ["O", 0.3024, 0.9676, 0.8476], ["O", 0.5652, 0.2568, 0.3022], ["O", 0.8742, 0.9252, 0.5185], ["O", 0.4747, 0.8918, 0.8095], ["O", 0.4882, 0.9385, 0.4536], ["Hf", 0.7988, 0.1937, 0.6785], ["O", 0.4221, 0.0344, 0.3666], ["Ge", 0.5174, 0.0139, 0.5202], ["O", 0.4696, 0.7716, 0.6245], ["O", 0.2164, 0.0577, 0.5803], ["O", 0.0529, 0.0772, 0.3015], ["O", 0.1461, 0.8713, 0.3625], ["O", 0.1519, 0.5187, 0.3766], ["O", 0.6081, 0.3808, 0.7873], ["Ge", 0.2433, 0.0128, 0.6432], ["Ge", 0.2982, 0.3839, 0.6629], ["O", 0.7179, 0.9719, 0.4476], ["O", 0.5747, 0.9186, 0.3546], ["O", 0.0932, 0.75, 0.5273], ["O", 0.6545, 0.1448, 0.4896], ["O", 0.2586, 0.4044, 0.4538], ["Ge", 0.6272, 0.8656, 0.3015], ["O", 0.6321, 0.7346, 0.3283], ["O", 0.1596, 0.8297, 0.6324], ["O", 0.8982, 0.9144, 0.8747], ["Hf", 0.3241, 0.7945, 0.6184], ["O", 0.6569, 0.64, 0.6832], ["O", 0.9085, 0.659, 0.6872], ["Ge", 0.9179, 0.5332, 0.7159], ["Ge", 0.3086, 0.0933, 0.523], ["Ge", 0.6548, 0.4235, 0.3005], ["O", 0.6605, 0.5889, 0.5743], ["Ge", 0.2981, 0.8803, 0.3619], ["O", 0.5717, 0.1069, 0.8721], ["O", 0.323, 0.206, 0.798], ["O", 0.858, 0.5884, 0.513], ["Ge", 0.267, 0.4979, 0.5149], ["Ge", 0.693, 0.34, 0.6293], ["O", 0.8572, 0.3699, 0.4889], ["Ge", 0.5821, 0.5265, 0.6341], ["O", 0.3706, 0.6009, 0.3106], ["O", 0.4514, 0.2706, 0.4001], ["O", 0.4817, 0.1074, 0.7663], ["Ge", 0.9049, 0.0519, 0.32], ["Ge", 0.0278, 0.7705, 0.3152], ["O", 0.3851, 0.3742, 0.7157], ["O", 0.943, 0.0188, 0.7742], ["Ge", 0.8769, 0.2834, 0.8163], ["Hf", 0.8942, 0.06, 0.4704], ["O", 0.0795, 0.1721, 0.5056], ["O", 0.8736, 0.1553, 0.8499], ["Hf", 0.7578, 0.9045, 0.7432], ["O", 0.1543, 0.1458, 0.4086], ["O", 0.4121, 0.6333, 0.5145], ["O", 0.1309, 0.0086, 0.6872], ["O", 0.3118, 0.6418, 0.7725], ["Hf", 0.1842, 0.4638, 0.7646], ["O", 0.8898, 0.3976, 0.3633], ["O", 0.274, 0.4141, 0.8164], ["O", 0.9818, 0.5806, 0.5983], ["Ge", 0.7869, 0.2367, 0.5289], ["Ge", 0.8618, 0.2482, 0.3791], ["Ge", 0.6256, 0.0156, 0.4127], ["Ge", 0.8119, 0.7177, 0.7064], ["O", 0.0734, 0.8148, 0.2503], ["O", 0.5729, 0.8116, 0.7316], ["O", 0.5731, 0.669, 0.8639], ["O", 0.9631, 0.8328, 0.4381], ["O", 0.4364, 0.6881, 0.4114], ["Ge", 0.2124, 0.2418, 0.4654], ["O", 0.7893, 0.4758, 0.2626], ["Ge", 0.8746, 0.9061, 0.5862], ["O", 0.4849, 0.5113, 0.3902], ["O", 0.0157, 0.3995, 0.5623], ["Ge", 0.4294, 0.7883, 0.7545], ["O", 0.974, 0.0575, 0.6125], ["Hf", 0.2936, 0.4917, 0.3717], ["O", 0.6186, 0.9798, 0.5571], ["O", 0.904, 0.1922, 0.3221], ["O", 0.9186, 0.7917, 0.5972], ["Ge", 0.5691, 0.6799, 0.3916], ["O", 0.2133, 0.6203, 0.6021], ["Ge", 0.1864, 0.1765, 0.3401], ["Ge", 0.4556, 0.0207, 0.8258], ["O", 0.709, 0.7234, 0.4254], ["O", 0.1273, 0.249, 0.7469], ["O", 0.9792, 0.2807, 0.6492], ["O", 0.8734, 0.8754, 0.6901], ["O", 0.762, 0.581, 0.8603], ["O", 0.8735, 0.155, 0.5344], ["O", 0.1864, 0.5778, 0.4908], ["O", 0.379, 0.9859, 0.625], ["O", 0.7809, 0.9561, 0.2773], ["O", 0.7817, 0.3379, 0.8494], ["O", 0.107, 0.1578, 0.8561], ["O", 0.4254, 0.4782, 0.6203], ["O", 0.0294, 0.4052, 0.8062], ["O", 0.8456, 0.4093, 0.6675], ["O", 0.6964, 0.1644, 0.3836], ["O", 0.7778, 0.7435, 0.7727], ["O", 0.5949, 0.4614, 0.477], ["Ge", 0.5653, 0.4282, 0.4113], ["Hf", 0.993, 0.5315, 0.5165], ["O", 0.7228, 0.8517, 0.6115], ["O", 0.1729, 0.2384, 0.6414], ["O", 0.2437, 0.6282, 0.2265], ["O", 0.3022, 0.803, 0.3061], ["O", 0.5527, 0.4696, 0.2741], ["Hf", 0.0312, 0.0924, 0.6957], ["Hf", 0.0465, 0.2391, 0.5789], ["Ge", 0.3575, 0.7121, 0.2739], ["O", 0.376, 0.1371, 0.6837], ["O", 0.8411, 0.0619, 0.6977], ["O", 0.2293, 0.9851, 0.4731], ["O", 0.2338, 0.3336, 0.3351], ["O", 0.2202, 0.3873, 0.5633], ["O", 0.3732, 0.8519, 0.5381], ["O", 0.0162, 0.6123, 0.436], ["O", 0.8757, 0.5341, 0.7798], ["Ge", 0.9449, 0.0577, 0.8422], ["O", 0.6915, 0.4778, 0.3676], ["Hf", 0.3631, 0.7441, 0.4747], ["O", 0.4556, 0.1122, 0.5346], ["O", 0.3732, 0.8512, 0.7043], ["O", 0.021, 0.6264, 0.3221], ["Hf", 0.7511, 0.7407, 0.8532], ["Hf", 0.0694, 0.4799, 0.6364], ["Hf", 0.457, 0.2735, 0.7436], ["O", 0.7158, 0.8973, 0.8222], ["Ge", 0.7031, 0.5076, 0.5296], ["Ge", 0.2111, 0.2529, 0.8065], ["O", 0.6312, 0.2195, 0.679], ["O", 0.5129, 0.8185, 0.2522], ["H", 0.0642, 0.8843, 0.2377], ["H", 0.5797, 0.5573, 0.2804], ["H", 0.1968, 0.67, 0.2177], ["H", 0.8571, 0.476, 0.2824], ["H", 0.6375, 0.1906, 0.8607], ["H", 0.4891, 0.5994, 0.8599], ["H", 0.2805, 0.0321, 0.8403], ["H", 0.6335, 0.8853, 0.8311]]}, "definitions": "The barrier for holes is the channel's valence edge less the insulator's, and that for electrons is the insulator's conduction edge less the channel's. By our own rule, the glass's valence edge passes over one filled level for every 20 anions, which in oxides usually puts it 0.2 to 0.7 eV under the highest, and with nitrogen can put it further. Its conduction edge passes over up to as many empty levels that are spread over fewer than ten atoms.", "run_times": ["r²SCAN and HSE06 on the channel in our DFT code, 2 runs (3 to 12 atoms): 17 to 235 s each on 16 vCPUs (AMD EPYC, Intel Xeon).", "melt, quench and vibrations of the glass with PET-MAD, 6 runs (111 atoms): 2,242 to 2,909 s each on 4 vCPUs (AMD EPYC).", "r²SCAN relaxation of the glass in our DFT code, 6 runs (111 atoms): 162 to 898 s each on 16 vCPUs (AMD EPYC).", "levels of the glass in our DFT code, once with HSE06 and twice with dielectric-dependent PBE0, 6 runs (111 atoms): 508 to 974 s each on 16 vCPUs (AMD EPYC).", "melt and quench of the film with PET-MAD, 16 runs (162 atoms): 1,627 to 1,963 s each on 4 vCPUs (AMD EPYC, Intel Xeon).", "relaxation of the sheet on the film with PET-MAD and D3, 16 runs (198 atoms): 439 to 811 s each on 4 vCPUs (AMD EPYC, Intel Xeon).", "r²SCAN+rVV10 relaxation of the stack in our DFT code, 16 runs (198 atoms): 137 to 409 s each on 16 vCPUs (AMD EPYC)."]}